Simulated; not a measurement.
{"formula": "Rb2HgZnF6", "space_group": "Fm-3m", "property": "refractive index and optical absorption", "method": {"name": "r²SCAN by independent particles, moved to HSE06's gap, without excitons, local fields, phonons or spin–orbit coupling", "program": "dft", "known_error": "In our tests on 54 crystals with direct gaps over 1.2 eV, it missed the refractive index measured below the gap by 3% on average, while Abbe numbers were about a quarter too high, and absorption near the edge was often only half the measured."}, "notes": ["If p, d or f levels of Hg form a band edge, spin–orbit coupling mixes them, which can brighten a weak or forbidden transition, though not one that parity forbids.", "The onsets share the error of HSE06's gap. In our tests on 31 oxides and halides of Zn, Cd, Ga, In, Ge, Sn or Sb, HSE06's gap was nearly always narrower than the measured one, by 0.55 eV on average.", "The remaining notes are on the crystal's structure and ground state.", "The gap of a halide in r²SCAN is typically 25 to 35% too narrow, by our tests."], "caution": "Some of these results are doubtful; see the notes after them.", "structure": {"cell": {"a": 8.624}, "sites": [["Rb", "8c", 0.25, 0.25, 0.25], ["Hg", "4a", 0, 0, 0], ["Zn", "4b", 0.5, 0.5, 0.5], ["F", "24e", 0.2655, 0, 0]], "relaxed_in": "r²SCAN", "starting_structure": "a calculated one from the Alexandria database"}, "values": {"refractive_index_at_long_wavelengths": 1.57, "electronic_permittivity": 2.47, "refractive_index_at_589_nm": 1.59, "abbe_number": 47, "onset_of_direct_absorption_at_1_per_μm_eV": 5.1, "onset_above_band_gap_eV": 1.36, "onset_of_direct_absorption_at_10_per_μm_eV": 5.91, "direct_absorption_at_589_nm_per_μm": 0, "efficiency_of_an_ideal_solar_cell_0.5_μm_thick_by_direct_absorption_percent": 0.0}, "ground_state": {"method": "r²SCAN", "program": "dft", "energy_above_hull_meV_per_atom": 0, "magnetic_order": "none"}, "notes_on_the_results": {"notes": ["Every transition is moved up by 1.45 eV, which makes the least direct gap 3.75 eV, as in HSE06. That is also its band gap.", "The transition across r²SCAN's least direct gap, at Γ, is forbidden or nearly so: its Kane energy 2|p|²/m is under 0.01 eV. The first transition at that point whose mean Kane energy is 1 eV or more lies 2.14 eV higher.", "Direct absorption that is under 1 per μm, but can still matter in a thick piece, begins at the least direct gap of 3.75 eV.", "Up to 11 eV, the mean ε₂, smoothed by 0.1 eV, has peaks of 3.1 at 6.4 eV and 1.4 at 9.4 eV.", "Spin–orbit coupling, which is left out, narrows the least direct gap by 0.06 eV, and may move the onsets by as much."]}, "run_times": {"this_property": ["HSE06 single point (10 atoms, 4×4×4 k-mesh): 8 s on 16 vCPUs (AMD EPYC).", "r²SCAN single point with independent-particle optics (10 atoms, 5×5×5 k-mesh, 80 bands, k·p interpolation between the k-points): 25 s on 4 vCPUs (AMD EPYC).", "r²SCAN single point with independent-particle optics (10 atoms, 5×5×5 k-mesh, 1 k-point for the optics, 16 empty bands): 6 s on 4 vCPUs (AMD EPYC).", "Together these used 4.2 vCPU-minutes."]}}